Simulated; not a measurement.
{"formula": "LuCr4Al8", "space_group": "I4/mmm", "property": "magnetic ground state among collinear orders", "method": {"name": "r²SCAN", "program": "dft", "known_error": "On metals of V to Ni other than oxides and halides in our tests, it told rightly whether a magnet has a net moment or is an antiferromagnet in 82 of 96, made strong magnets' net moments 14% too large on average, and gave moments to 13 of 22 that have no magnetic order. Its competing phases and elements may have used one too. Put on one zero, their energies agreed within 0.13 meV per atom in nine of ten, but about one magnetic run in fifty ended in another state."}, "notes": ["The moments are spins alone, and a site's is that within a sphere whose radius is about 0.4 of its atom's shortest bond.", "r²SCAN puts the magnetic metals Cr, Fe and Co too low in energy beside many of their compounds, so one that has been made can seem unstable, most of all where that element is among its competing phases.", "r²SCAN can give a metal moments that are too large, or that the real one lacks, and can choose the wrong order."], "caution": "Some of these results are doubtful; see the notes after them.", "structure": {"cell": {"a": 8.958, "c": 5.175}, "sites": [["Lu", "2a", 0, 0, 0], ["Cr", "8f", 0.25, 0.25, 0.25], ["Al", "8i", 0.3475, 0, 0], ["Al", "8j", 0.2759, 0.5, 0]], "relaxed_in": "r²SCAN", "starting_structure": "a calculated one from the Materials Project"}, "values": {"magnetic_order": "antiferromagnetic", "kind_of_order_is_decided_in_this_method": true, "net_moment_μB_per_formula_unit": 0.0, "site_moments_μB": {"Cr": [2.84, -2.84]}, "list_of_orders": [{"order": "the ground state's order (spins opposed in all of the Cr–Cr pairs at 2.59 Å and none at 4.48 Å)", "energy_meV_per_magnetic_atom": -494}, {"order": "spins opposed in all of the Cr–Cr pairs at 2.59 Å and half at 4.48 Å", "energy_meV_per_magnetic_atom": -287}, {"order": "spins opposed in all of the Cr–Cr pairs at 2.59 Å and all at 4.48 Å", "energy_meV_per_magnetic_atom": -215}, {"order": "spins opposed in half of the Cr–Cr pairs at 2.59 Å and half at 4.48 Å", "energy_meV_per_magnetic_atom": -163}, {"order": "parallel spins", "energy_meV_per_magnetic_atom": 0}]}, "ground_state": {"method": "r²SCAN", "program": "dft", "energy_above_hull_meV_per_atom": 8}, "notes_on_the_results": {"notes": ["By their coarse meshes of k-points, the list's energies can be several meV off.", "Spins are opposed in all of the Cr–Cr pairs at 2.59 Å. The spins form alternating (001) layers, 2.6 Å apart.", "This is the lowest state found from 23 collinear starts. The list's distances and energies, per Cr, are from rougher runs with fewer k-points, on one structure close to the final one. With the two compared states relaxed and with the full k-points, this state lies 396 meV per Cr below parallel spins. The list leaves out further states, from +27 up."]}}